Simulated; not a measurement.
{"formula": "La4CBiTe", "space_group": "Cmcm", "property": "orbital make-up of the electronic states", "method": {"name": "r²SCAN+rVV10, with Löwdin's projections of the states", "program": "our DFT code", "known_error": "In our tests on 61 crystals, our DFT code and VASP agreed within 0.05 eV on a centre and 1 point on a share nine times in ten, but another choice of orbitals often changes a share by 10 to 60% of itself, and typically moves a centre by 0.1 eV, or by 0.3 for an early metal's d and 0.7 for a metal's p."}, "notes": ["Our DFT code projects the states on free atoms' orbitals, made orthogonal by Löwdin's method, and our own script averages over energy, so counts and shares are approximate.", "A shell's centre is the mean energy of the middle 80% of its filled states, over all its element's atoms, and its marks are the means around their 10% and 90% points. Its count includes its share of the bonds, so a formally empty shell has one too.", "Densities of states are of both spins, and are converged to about 5%, except beside narrow peaks and in dips. Those at the Fermi level are averaged over about 0.1 eV, so beside a steep edge they take in its tail.", "The rest of the states lies in shells that aren't named, such as most elements' outer s, or in no orbital, as between the atoms. Most metals' empty p shells aren't projected on, so their neighbours' counts and shares take in part of that weight.", "The d shell of La is wide enough to take in part of the neighbours' states, so its weight in the filled states and at the Fermi level can be too high.", "The f shell of La is empty in the free atom, so its count is mixed in from other states, and its weight in the filled states and at the Fermi level depends much on the projection.", "These states are calculated without spin–orbit coupling, which would split Bi 6p and Te 5p."], "caution": "The crystal's structure or ground state is in some doubt; see the notes after the results.", "values": {"filled_shells": {"La 5d": {"electrons_per_atom": 2.1, "centre_eV": null, "lower_mark_eV": null, "upper_mark_eV": -0.2}, "La 4f": {"electrons_per_atom": 0.2, "centre_eV": -1.72, "lower_mark_eV": -4.7, "upper_mark_eV": -0.2}, "C 2p": {"electrons_per_atom": 3.0, "centre_eV": -2.15, "lower_mark_eV": -3.4, "upper_mark_eV": -1.0}, "Bi 6s": {"electrons_per_atom": 1.6, "centre_eV": -10.94, "lower_mark_eV": -11.1, "upper_mark_eV": -10.8}, "Bi 6p": {"electrons_per_atom": 3.7, "centre_eV": -2.53, "lower_mark_eV": -3.3, "upper_mark_eV": -1.9}, "Te 5s": {"electrons_per_atom": 1.6, "centre_eV": -12.23, "lower_mark_eV": -12.4, "upper_mark_eV": -12.2}, "Te 5p": {"electrons_per_atom": 4.4, "centre_eV": -4.05, "lower_mark_eV": -4.5, "upper_mark_eV": -3.2}}, "states_at_the_fermi_level_per_eV_per_atom": 0.59, "mean_states_per_eV_per_atom_in_ranges_from_the_fermi_level": {"−1.5 to 0 eV": 0.43, "−0.3 to 0 eV": 0.84, "0 to 0.3 eV": 0.8, "0 to 1.5 eV": 1.56}, "shares_at_the_fermi_level_percent": {"La 5d": 78, "La 4f": 9, "C 2p": 4, "Bi 6p": 2, "Te 5p": 1, "the rest": 6}, "states_at_the_fermi_level_per_eV_per_atom_of_its_element": {"La 5d": 0.8, "La 4f": 0.09, "C 2p": 0.15, "Bi 6s": 0.006, "Bi 6p": 0.096, "Te 5s": 0.005, "Te 5p": 0.058}}, "structure": {"cell": {"a": 7.009, "b": 17.533, "c": 6.93}, "sites": [["La", "4c", 0, 0.0836, 0.25], ["La", "4c", 0, 0.4166, 0.25], ["La", "8d", 0.25, 0.25, 0], ["C", "4c", 0, 0.2172, 0.25], ["Bi", "4c", 0, 0.6062, 0.25], ["Te", "4c", 0, 0.8891, 0.25]], "relaxed_in": "r²SCAN+rVV10", "starting_structure": "a calculated one from the Alexandria database"}, "ground_state": {"method": "r²SCAN+rVV10", "program": "our DFT code", "energy_above_hull_meV_per_atom": 104, "magnetic_order": "antiferromagnetic", "kind_of_order_is_decided_in_this_method": false}, "notes_on_the_results": {"notes": ["Part of La 5d lies far down, among the s bands, which pull its lower mark down to −7.5 eV, and can pull its centre too, which comes out at −2.25 eV, so neither is given as a value.", "Energies are from the Fermi level, and states are counted down to −12 eV, or −17 for La 5d, C 2p, Bi 6s, Bi 6p, Te 5s and Te 5p. A shell may have gaps between its marks, so its centre is a mean and needn't be a level. Weight in a distant band can pull a mark far out, and the centre too.", "Within 1.5 eV of the Fermi level the density of states, per eV and atom and averaged over about 0.1 eV, is highest (5.49) at the upper end of that range. Within 1.5 eV of the Fermi level it is lowest (0.11) at −0.75 eV.", "The remaining notes are on the crystal's structure and ground state.", "The crystal's relaxation moved far from the starting structure.", "The magnetic order is undecided, since the lowest states are too close to rank with confidence. Only some starts reach its moments, and DFT often gives such a metal moments that the real one lacks, so this one's may not be real."]}, "run_times": {"this_property": ["Our DFT code, r²SCAN+rVV10 single point with density of states, 2 runs (28 atoms, 400-point k-mesh for the density of states, spin-polarised): 7.8 min (75 k-points) and 16 min (192 k-points) on 16 vCPUs (Intel Xeon)."]}}